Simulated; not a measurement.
{"formula": "K2Cd2PuTe4", "space_group": "C2/m", "property": "band gap", "method": {"name": "HSE06, without phonons or spin–orbit coupling", "program": "dft", "known_error": "We have no test on such magnets, and in our tests on four magnetic dioxides of actinides HSE06 missed the measured gap by 0.3 eV on average."}, "notes": ["Whether the gap is direct is judged in the zone of the magnetic cell, which is twice as large as the crystal's primitive cell and folds its bands.", "HSE06 with spin–orbit coupling isn't set up here for magnets.", "Spin–orbit coupling, which is left out, splits a partly filled f shell, and may change this gap markedly.", "The remaining notes are on the crystal's structure and ground state.", "A partly filled 5f shell has several states in r²SCAN, and a calculation can end in one that is up to 0.1 eV per atom above the lowest, with another gap and another ranking of the magnetic orders. In our tests, r²SCAN's volumes for metals with moments on plutonium ran from 6% too small to 10% too large.", "The ground state's moments on plutonium are the spins alone, without the orbital moments that spin–orbit coupling brings. The real moments on plutonium, and their order, may be quite different, and in many such metals they vanish.", "DFT can miss strong correlation in the 5f bands of plutonium, so the real states at the Fermi level may be quite different.", "r²SCAN+rVV10 can give a metal moments that are too large, or that the real one lacks, and can choose the wrong order."], "caution": "The crystal's structure or ground state is in some doubt; see the notes after the results.", "structure": {"cell": {"a": 16.705, "b": 4.604, "c": 8.494, "beta": 109.05}, "sites": [["K", "4i", 0.125, 0, 0.559], ["Cd", "4i", 0.332, 0, 0.014], ["Pu", "2a", 0, 0, 0], ["Te", "4i", 0.2093, 0, 0.2011], ["Te", "4i", 0.4923, 0, 0.2566]], "relaxed_in": "r²SCAN+rVV10", "starting_structure": "a calculated one from the Alexandria database"}, "values": {"band_gap_eV": 0.47, "gap_type": "direct", "least_direct_gap_eV": 0.47, "band_gap_with_spin_orbit_eV": null}, "ground_state": {"method": "r²SCAN+rVV10", "program": "dft", "energy_above_hull_meV_per_atom": 67, "band_gap_eV": 0.0, "band_gap_with_spin_orbit_eV": 0.0, "magnetic_order": "antiferromagnetic", "kind_of_order_is_decided_in_this_method": false}, "notes_on_the_results": {"notes": ["The remaining notes are on the crystal's structure and ground state.", "The magnetic order is undecided, since the lowest states are too close to rank with confidence.", "Spin–orbit coupling takes the ground state's density of states at the Fermi level from 0.29 to 0.23 per eV per atom."]}, "run_times": {"this_property": ["HSE06 single point with band energies, 3 runs (18 atoms, 36 k-points, spin-polarised): from 41 min (bands at 5 k-points) to 82 min (bands at 7 k-points) on 32 vCPUs (Intel Xeon), summing to 2.9 h.", "PBEsol+U single point, 2 runs (18 atoms, 5 k-points, spin-polarised): 42 s to 2.6 min each on 4 vCPUs (Intel Xeon).", "PBEsol+U search for the lowest filling of the orbitals (18 atoms, 5 k-points, spin-polarised, light settings): 68 s on 4 vCPUs (Intel Xeon).", "Together these used 94 vCPU-hours."]}}